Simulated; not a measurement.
{"step": "N2O* → NO* + N*", "face": "Ni(111)", "about": "Part of a network of reactions for the thermal atomic layer deposition of Ni on itself. The slab was cut from the crystal at rev-vdW-DF2's lattice (a = 3.497 Å), and is 6.1 Å thick, with its lowest 50% of atoms held. It's a magnet in rev-vdW-DF2, with up to 0.7 μB on an atom, and the learned potentials that proposed its structures take no spin. In rev-vdW-DF2's tests of this slab with Cl, CO and an adatom, a finer k-mesh than the energies' moved an energy of adsorption by up to 0.01 eV (0.8%), a wider cell (where the site was the same) by 0.007 eV (0.4%), and more held layers by 0.01 eV (0.6%), where the percentages are of those energies' mean size. r²SCAN+rVV10 makes the clean slab a stronger magnet than rev-vdW-DF2 does (0.81 μB an atom against 0.65), and can stand apart on it: counted from CH₄ and H₂, it puts a C atom 0.48 eV higher, against at most 0.13 on the pure metals without spin.", "method": "Plane-wave PAW DFT in our DFT code. rev-vdW-DF2 made the structures and vibrations, from starts that learned potentials proposed, and r²SCAN+rVV10, optB88-vdW and RPBE are single points on those structures. optB88-vdW is close kin to rev-vdW-DF2, so their agreement shows little, and RPBE has no dispersion, so it binds large fragments too weakly. A star marks what is adsorbed. Each fragment is alone in its cell on a clean face, where a film that grows is crowded and rough. Energies are electronic, with no zero-point energy unless they say so. The slab is Ni64, with its lowest 32 atoms held, in a cell of 0.85 nm² by 22.5 Å, with a dipole correction. Its k-mesh is 2×2 shifted for structures and 3×3 shifted for energies, which are extrapolated from a Gaussian smearing of 0.2 eV. Each energy had a search for lower electronic states. rev-vdW-DF2's also tested for a magnet, and the other methods have spin only where it found one. Wavenumbers are with the slab held still, so by the reduced mass the stretch of a bond to one of its atoms is too low, by up to about half where that atom is much the lighter. Reactants and products are each at their lowest found, and apart, from runs that aren't among those timed here. For a metal complex that any cycle doses, a whole silane, H2, O2, O3 and N2O, that is only among the forms in which it lands from the gas. Free molecules and solids were relaxed in rev-vdW-DF2 too, in cells and meshes of their own, and each method has one cutoff for them and the slab. Atoms count as bonded within 1.22 times the sum of their covalent radii plus 0.1 Å, and hollows of different stacking aren't told apart.", "search": "The learned potential PET-MAD began 18 scans and 40 guesses with the bonds half made, and refined the lowest, which it also tried at 24 other places. Another learned potential climbed from 32 copies of the lowest tops. DFT tried 4 of the lowest paths, and a lower one may exist. Moves between sites and conformers are taken to be faster than the step. One calculator jumped between all these structures, which is the likely cause of any warning on its trajectory's energy.", "known_errors": ["Against 15 barriers of small molecules on Ru, Rh, Ir and NiAl, derived from measurements (three are those of functionals that match molecular beams, one of them RPBE), the mean absolute error was 0.41 eV (46% of the mean size) in rev-vdW-DF2, 0.50 (55%) in r²SCAN+rVV10, 0.35 (39%) in optB88-vdW and 0.16 (18%) in RPBE. On average rev-vdW-DF2 put the 7 from the gas 0.56 eV (77%) too low, the 5 splittings on the surface 0.29 eV (31%) too low and the 3 recombinations 0.28 eV (22%) too high. In rev-vdW-DF2, 29 differences between them of over 0.2 eV (0.87 on average) were 58% off, and 86% had the right sign. So rev-vdW-DF2 missed our pass mark (0.2 eV and 25%, with differences under 50% off and 85% right in sign). RPBE met it. Trends between faces are barely tested. No measured case had a halogen, a precursor or a large ligand, or was on Mo or a silicide.", "A random 162 steps were searched again on PET-MAD alone, about three times as hard and from another seed. In rev-vdW-DF2 its top was over 0.1 eV lower (about 14% of a typical barrier) in 24, and that much higher in 11. Only 10 of the lower ones were converged saddles that lead to the products, and those were at most 0.5 eV lower.", "As a test of the program alone, VASP made r²SCAN+rVV10 single points on the same structures for 1099 steps of smaller fragments without spin. Its barriers differed from our DFT code's by a mean 0.004 eV (0.6% of their mean size), and by at most 0.03."], "outcome": "The top is a saddle that was converged on DFT's forces, with a negative curvature along its mode. DFT relaxations from its two sides gave the structures before and after it. Those could stop at 0.05 eV/Å, so either may be a shelf and no true minimum.", "top_above_the_reactants_eV": {"rev-vdW-DF2": 0.34, "r²SCAN+rVV10": 0.63, "optB88-vdW": 0.37, "RPBE": 0.28, "range": "0.35 eV, 86% of their mean size (0.29 eV without RPBE)"}, "top_above_the_free_molecule_eV": {"rev-vdW-DF2": -0.26, "r²SCAN+rVV10": -0.33, "optB88-vdW": -0.24, "RPBE": 0.7, "range": "1.03 eV, 269% of their mean size (0.09 eV without RPBE)", "signs": "differ, but only by RPBE's"}, "reaction_energy_eV": {"rev-vdW-DF2": -1.65, "r²SCAN+rVV10": -1.28, "optB88-vdW": -1.63, "RPBE": -1.65, "range": "0.37 eV, 24% of their mean size (0.37 eV without RPBE)", "signs": "agree"}, "rates": {"about": "By transition-state theory, at kT/h over the highest in free energy of the top and the two sides, with no tunnelling, diffusion or count of equivalent paths. Where two fragments meet, a constant is per site, and is to be multiplied by both coverages. The adsorbate's atoms vibrate harmonically on a rigid slab, with imaginary modes and those under 50 cm⁻¹ raised to that, which understates the entropy of what is loosely bound.", "°C": [200, 300, 400], "forward": {"rev-vdW-DF2_zero_point_change_to_the_top_eV": -0.03, "rev-vdW-DF2_prefactor_over_the_top_at_300_°C_per_s": "1.5e+13", "log10_rate_constant_per_s": {"rev-vdW-DF2": [9.8, 10.4, 10.9], "r²SCAN+rVV10": [6.7, 7.9, 8.7], "optB88-vdW": [9.5, 10.2, 10.7], "RPBE": [10.5, 11.0, 11.4], "range": [3.8, 3.1, 2.7], "range_without_RPBE": [3.1, 2.5, 2.2]}}, "backward": {"rev-vdW-DF2_zero_point_change_to_the_top_eV": -0.05, "rev-vdW-DF2_prefactor_over_the_top_at_300_°C_per_s": "2.0e+13", "log10_rate_constant_per_s": {"rev-vdW-DF2": [-7.5, -3.8, -1.2], "r²SCAN+rVV10": [-6.5, -3.0, -0.6], "optB88-vdW": [-7.6, -3.9, -1.3], "RPBE": [-6.8, -3.2, -0.7], "range": [1.1, 0.9, 0.7], "range_without_RPBE": [1.1, 0.9, 0.7]}}, "from_the_gas": {"about": "Of an ideal gas that is trapped at every collision, and then either leaves or takes this step, on 15 sites a nm².", "collisions_per_site_and_s_at_10_Pa": [12000.0, 11000.0, 10000.0], "log10_chance_per_collision": {"rev-vdW-DF2": [-0.5, -0.9, -1.2], "r²SCAN+rVV10": [-0.2, -0.4, -0.7], "optB88-vdW": [-0.7, -1.1, -1.4], "RPBE": [-10.6, -9.3, -8.4], "range": [10.4, 8.9, 7.7], "range_without_RPBE": [0.5, 0.7, 0.7]}}}, "in_rev-vdW-DF2": {"apart": {"N2O*": "N to 3 Ni; N to 1 Ni; O to 1 Ni", "N*": "N to 3 Ni", "NO*": "N to 3 Ni"}, "along_the_path": {"before": {"eV_against_the_top_on_the_structures_mesh": -0.06, "parting_N1–N2_Å": 1.38, "bonded": "N to 3 Ni; N to 2 Ni"}, "top": {"eV_against_the_top_on_the_structures_mesh": 0.0, "parting_N1–N2_Å": 1.61, "bonded": "N to 3 Ni; N to 2 Ni"}, "after": {"eV_against_the_top_on_the_structures_mesh": -1.73, "parting_N1–N2_Å": 2.86, "bonded": "N to 3 Ni (×2)"}}, "at_the_top": {"bonds_to_the_slab_Å": {"N1–Ni(s)": [1.79, 1.89, 1.92], "N2–Ni(s)": [1.91, 1.99]}, "own_bonds_Å": {"N1–N2": 1.61, "N2–O3": 1.2}, "bader_charge_e": -0.94, "bader_charges_e": {"N1": -0.65, "N2": 0.09, "O3": -0.38}, "work_function_eV": {"clean": 5.33, "with_it": 5.67}, "d_band_centre_of_the_bonded_atoms_when_clean_eV": -1.46, "moment_of_the_cell_μB": {"clean": 41.45, "with_it": 39.82}, "largest_move_of_a_slab_atom_Å": 0.19, "wavenumbers_cm-1": "386i 98 167 219 341 381 440 610 1479", "structure_Å": "N1 0.00 0.00 1.17; N2 -1.54 -0.19 1.60; O3 -1.89 0.03 2.73; Ni(s) 0.18 -1.32 -0.02; Ni(s) -1.19 1.00 0.05; Ni(s) 1.31 0.91 0.15; Ni(s) -2.32 -1.20 0.18"}}, "notes": ["In RPBE the reactant lies above the free molecule at this structure, so that method's rates here mean little."], "run_times": ["a search for a fragment's poses with the learned potential PET-MAD (67 atoms): 602 s on 16 vCPUs (AMD EPYC).", "a search for a step's saddles with the learned potential PET-MAD (67 atoms): 1,362 s on 16 vCPUs (Intel Xeon).", "rev-vdW-DF2 search for a saddle and its ends in our DFT code, with the learned potential PET-MAD choosing the steps, 2 runs (67 atoms): 970 to 1,817 s each on 16 vCPUs (AMD EPYC, Intel Xeon).", "rev-vdW-DF2 relaxation of a slab in our DFT code (64 atoms): 78 s on 16 vCPUs (AMD EPYC).", "rev-vdW-DF2 single point on a slab in our DFT code, with a search for lower electronic states, 3 runs (64 to 67 atoms): 145 to 221 s each on 16 vCPUs (AMD EPYC, Intel Xeon).", "r²SCAN+rVV10 single point on a slab in our DFT code, with a search for lower electronic states, 2 runs (64 to 67 atoms): 550 to 632 s each on 16 vCPUs (AMD EPYC, Intel Xeon).", "optB88-vdW single point on a slab in our DFT code, with a search for lower electronic states, 2 runs (64 to 67 atoms): 158 to 181 s each on 16 vCPUs (AMD EPYC, Intel Xeon).", "RPBE single point on a slab in our DFT code, with a search for lower electronic states, 2 runs (64 to 67 atoms): 120 to 316 s each on 16 vCPUs (AMD EPYC, Intel Xeon).", "searches for saddles and their ends with a learned potential, and not DFT (67 atoms): 18 s on one shared H100.", "rev-vdW-DF2 force constants of an adsorbate by finite differences in our DFT code (67 atoms): 1,100 s on 16 vCPUs (Intel Xeon)."]}